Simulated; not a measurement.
{"formula": "Ba3SrMg4F16", "space_group": "Cm", "property": "infrared spectrum", "method": {"name": "r²SCAN, from the harmonic vibrations at Γ and the Born charges", "program": "dft", "known_error": "In our tests of r²SCAN on 200 measured infrared and Raman lines of 41 crystals, half of the frequencies were within 1.6% and nine in ten within 7%, soft ones worst, but no intensity was compared with a measurement."}, "notes": ["By symmetry, the optical modes are 46A′ + 23A″, seen in both Raman and infrared spectra.", "Only a few kinds of bond are examined in naming a mode's motion, so it may also stretch others.", "The lines are at their harmonic, transverse frequencies. Stability away from Γ wasn't calculated. Intensities are areas, averaged over directions and for a mole of the formula as it's written. A relative one has the largest as 100. Brackets give the direction of the field that is absorbed. Only the main shares of the kinetic energy are given.", "The remaining notes are on the crystal's structure and ground state.", "The gap of a halide in r²SCAN is typically 25 to 35% too narrow, by our tests."], "structure": {"cell": {"a": 18.437, "b": 4.078, "c": 11.54, "beta": 128.23}, "sites": [["Ba", "2a", 0, 0, 0], ["Ba", "2a", 0.0045, 0, 0.5017], ["Ba", "2a", 0.2978, 0, 0.0508], ["Sr", "2a", 0.3107, 0, 0.5657], ["Mg", "2a", 0.5651, 0, 0.7959], ["Mg", "2a", 0.5645, 0, 0.2948], ["Mg", "2a", 0.7357, 0, 0.2246], ["Mg", "2a", 0.7368, 0, 0.7118], ["F", "2a", 0.0662, 0, 0.2939], ["F", "2a", 0.0724, 0, 0.7984], ["F", "2a", 0.2303, 0, 0.212], ["F", "2a", 0.2334, 0, 0.6995], ["F", "2a", 0.4524, 0, 0.5863], ["F", "2a", 0.4513, 0, 0.0855], ["F", "2a", 0.4791, 0, 0.8396], ["F", "2a", 0.482, 0, 0.3459], ["F", "2a", 0.6193, 0, 0.1908], ["F", "2a", 0.6258, 0, 0.6991], ["F", "2a", 0.6745, 0, 0.0031], ["F", "2a", 0.676, 0, 0.4977], ["F", "2a", 0.8095, 0, 0.4383], ["F", "2a", 0.8153, 0, 0.9257], ["F", "2a", 0.846, 0, 0.2355], ["F", "2a", 0.8474, 0, 0.7217]], "relaxed_in": "r²SCAN", "starting_structure": "a calculated one from the Materials Project"}, "values": {"infrared_active_lines": 69, "strongest_line_cm-1": 274, "its_intensity_km_per_mol": 1049, "total_intensity_km_per_mol": 5858, "highest_polar_longitudinal_frequency_cm-1": 577, "lines": [{"frequency_cm-1": 45, "symmetry": "A′ (⊥ b)", "relative_intensity": 12, "raman_active": true, "kinetic_energy": "Ba 64%, F 31%"}, {"frequency_cm-1": 62, "symmetry": "A′ (⊥ b)", "relative_intensity": 8, "raman_active": true, "kinetic_energy": "Ba 72%, F 19%"}, {"frequency_cm-1": 66, "symmetry": "A′ (⊥ b)", "relative_intensity": 0, "raman_active": true, "kinetic_energy": "Ba 64%, Sr 24%"}, {"frequency_cm-1": 82, "symmetry": "A′ (⊥ b)", "relative_intensity": 2, "raman_active": true, "kinetic_energy": "Ba 38%, F 32%, Sr 24%"}, {"frequency_cm-1": 82, "symmetry": "A″ (∥ b)", "relative_intensity": 0, "raman_active": true, "kinetic_energy": "Ba 75%"}, {"frequency_cm-1": 83, "symmetry": "A″ (∥ b)", "relative_intensity": 0, "raman_active": true, "kinetic_energy": "Ba 84%"}, {"frequency_cm-1": 88, "symmetry": "A″ (∥ b)", "relative_intensity": 0, "raman_active": true, "kinetic_energy": "Sr 55%, Ba 28%"}, {"frequency_cm-1": 93, "symmetry": "A′ (⊥ b)", "relative_intensity": 1, "raman_active": true, "kinetic_energy": "F 51%, Ba 29%"}, {"frequency_cm-1": 97, "symmetry": "A′ (⊥ b)", "relative_intensity": 0, "raman_active": true, "kinetic_energy": "F 61%, Sr 16%"}, {"frequency_cm-1": 102, "symmetry": "A′ (⊥ b)", "relative_intensity": 4, "raman_active": true, "kinetic_energy": "F 67%"}, {"frequency_cm-1": 112, "symmetry": "A′ (⊥ b)", "relative_intensity": 14, "raman_active": true, "kinetic_energy": "F 56%, Ba 28%"}, {"frequency_cm-1": 120, "symmetry": "A″ (∥ b)", "relative_intensity": 9, "raman_active": true, "kinetic_energy": "F 66%, Ba 18%, Mg 17%"}, {"frequency_cm-1": 124, "symmetry": "A′ (⊥ b)", "relative_intensity": 0, "raman_active": true, "kinetic_energy": "Ba 48%, F 42%"}, {"frequency_cm-1": 129, "symmetry": "A′ (⊥ b)", "relative_intensity": 0, "raman_active": true, "kinetic_energy": "F 58%, Ba 19%, Sr 15%"}, {"frequency_cm-1": 142, "symmetry": "A″ (∥ b)", "relative_intensity": 13, "raman_active": true, "kinetic_energy": "F 57%, Mg 23%"}, {"frequency_cm-1": 147, "symmetry": "A″ (∥ b)", "relative_intensity": 0, "raman_active": true, "kinetic_energy": "F 65%, Mg 31%"}, {"frequency_cm-1": 154, "symmetry": "A′ (⊥ b)", "relative_intensity": 2, "raman_active": true, "kinetic_energy": "F 60%, Ba 21%, Sr 15%"}, {"frequency_cm-1": 161, "symmetry": "A′ (⊥ b)", "relative_intensity": 24, "raman_active": true, "kinetic_energy": "F 68%, Ba 16%"}, {"frequency_cm-1": 162, "symmetry": "A′ (⊥ b)", "relative_intensity": 9, "raman_active": true, "kinetic_energy": "F 67%, Ba 22%"}, {"frequency_cm-1": 164, "symmetry": "A′ (⊥ b)", "relative_intensity": 2, "raman_active": true, "kinetic_energy": "F 79%"}, {"frequency_cm-1": 177, "symmetry": "A′ (⊥ b)", "relative_intensity": 15, "raman_active": true, "kinetic_energy": "F 93%"}, {"frequency_cm-1": 187, "symmetry": "A′ (⊥ b)", "relative_intensity": 0, "raman_active": true, "kinetic_energy": "F 79%"}, {"frequency_cm-1": 189, "symmetry": "A′ (⊥ b)", "relative_intensity": 2, "raman_active": true, "kinetic_energy": "F 87%"}, {"frequency_cm-1": 191, "symmetry": "A″ (∥ b)", "relative_intensity": 0, "raman_active": true, "kinetic_energy": "F 51%, Mg 41%"}, {"frequency_cm-1": 192, "symmetry": "A′ (⊥ b)", "relative_intensity": 0, "raman_active": true, "kinetic_energy": "F 88%"}, {"frequency_cm-1": 199, "symmetry": "A″ (∥ b)", "relative_intensity": 0, "raman_active": true, "kinetic_energy": "F 85%"}, {"frequency_cm-1": 208, "symmetry": "A′ (⊥ b)", "relative_intensity": 4, "raman_active": true, "kinetic_energy": "F 89%"}, {"frequency_cm-1": 214, "symmetry": "A′ (⊥ b)", "relative_intensity": 5, "raman_active": true, "kinetic_energy": "F 90%"}, {"frequency_cm-1": 215, "symmetry": "A″ (∥ b)", "relative_intensity": 7, "raman_active": true, "kinetic_energy": "F 88%"}, {"frequency_cm-1": 217, "symmetry": "A″ (∥ b)", "relative_intensity": 9, "raman_active": true, "kinetic_energy": "F 92%"}, {"frequency_cm-1": 224, "symmetry": "A″ (∥ b)", "relative_intensity": 0, "raman_active": true, "kinetic_energy": "F 90%"}, {"frequency_cm-1": 229, "symmetry": "A″ (∥ b)", "relative_intensity": 3, "raman_active": true, "kinetic_energy": "F 92%"}, {"frequency_cm-1": 231, "symmetry": "A′ (⊥ b)", "relative_intensity": 0, "raman_active": true, "kinetic_energy": "F 89%"}, {"frequency_cm-1": 236, "symmetry": "A′ (⊥ b)", "relative_intensity": 0, "raman_active": true, "kinetic_energy": "F 87%"}, {"frequency_cm-1": 239, "symmetry": "A″ (∥ b)", "relative_intensity": 0, "raman_active": true, "kinetic_energy": "F 80%"}, {"frequency_cm-1": 245, "symmetry": "A″ (∥ b)", "relative_intensity": 0, "raman_active": true, "kinetic_energy": "F 69%, Mg 26%"}, {"frequency_cm-1": 260, "symmetry": "A′ (⊥ b)", "relative_intensity": 0, "raman_active": true, "kinetic_energy": "F 87%"}, {"frequency_cm-1": 265, "symmetry": "A′ (⊥ b)", "relative_intensity": 0, "raman_active": true, "kinetic_energy": "F 79%, Mg 17%"}, {"frequency_cm-1": 266, "symmetry": "A″ (∥ b)", "relative_intensity": 5, "raman_active": true, "kinetic_energy": "F 86%"}, {"frequency_cm-1": 266, "symmetry": "A′ (⊥ b)", "relative_intensity": 0, "raman_active": true, "kinetic_energy": "F 82%, Mg 15%"}, {"frequency_cm-1": 274, "symmetry": "A″ (∥ b)", "relative_intensity": 100, "raman_active": true, "kinetic_energy": "F 52%, Mg 47%"}, {"frequency_cm-1": 281, "symmetry": "A″ (∥ b)", "relative_intensity": 4, "raman_active": true, "kinetic_energy": "F 71%, Mg 28%"}, {"frequency_cm-1": 290, "symmetry": "A″ (∥ b)", "relative_intensity": 6, "raman_active": true, "kinetic_energy": "F 82%, Mg 16%"}, {"frequency_cm-1": 293, "symmetry": "A″ (∥ b)", "relative_intensity": 2, "raman_active": true, "kinetic_energy": "F 79%, Mg 20%"}, {"frequency_cm-1": 296, "symmetry": "A′ (⊥ b)", "relative_intensity": 9, "raman_active": true, "kinetic_energy": "F 87%"}, {"frequency_cm-1": 305, "symmetry": "A′ (⊥ b)", "relative_intensity": 2, "raman_active": true, "kinetic_energy": "F 81%, Mg 16%"}, {"frequency_cm-1": 307, "symmetry": "A′ (⊥ b)", "relative_intensity": 9, "raman_active": true, "kinetic_energy": "F 81%, Mg 17%"}, {"frequency_cm-1": 309, "symmetry": "A′ (⊥ b)", "relative_intensity": 5, "raman_active": true, "kinetic_energy": "F 86%"}, {"frequency_cm-1": 313, "symmetry": "A′ (⊥ b)", "relative_intensity": 3, "raman_active": true, "kinetic_energy": "F 83%, Mg 16%"}, {"frequency_cm-1": 334, "symmetry": "A′ (⊥ b)", "relative_intensity": 11, "raman_active": true, "kinetic_energy": "F 81%, Mg 17%"}, {"frequency_cm-1": 342, "symmetry": "A′ (⊥ b)", "relative_intensity": 7, "raman_active": true, "kinetic_energy": "F 85%"}, {"frequency_cm-1": 347, "symmetry": "A′ (⊥ b)", "relative_intensity": 2, "raman_active": true, "kinetic_energy": "F 90%"}, {"frequency_cm-1": 353, "symmetry": "A′ (⊥ b)", "relative_intensity": 35, "raman_active": true, "kinetic_energy": "F 72%, Mg 27%"}, {"frequency_cm-1": 364, "symmetry": "A′ (⊥ b)", "relative_intensity": 28, "raman_active": true, "kinetic_energy": "F 86%"}, {"frequency_cm-1": 391, "symmetry": "A″ (∥ b)", "relative_intensity": 0, "raman_active": true, "kinetic_energy": "F 78%, Mg 22%", "motion": "stretches Mg–F"}, {"frequency_cm-1": 395, "symmetry": "A″ (∥ b)", "relative_intensity": 8, "raman_active": true, "kinetic_energy": "F 81%, Mg 19%", "motion": "stretches Mg–F"}, {"frequency_cm-1": 396, "symmetry": "A″ (∥ b)", "relative_intensity": 0, "raman_active": true, "kinetic_energy": "F 80%, Mg 20%", "motion": "stretches Mg–F"}, {"frequency_cm-1": 400, "symmetry": "A″ (∥ b)", "relative_intensity": 27, "raman_active": true, "kinetic_energy": "F 82%, Mg 18%", "motion": "stretches Mg–F"}, {"frequency_cm-1": 408, "symmetry": "A′ (⊥ b)", "relative_intensity": 0, "raman_active": true, "kinetic_energy": "F 78%, Mg 20%", "motion": "stretches Mg–F"}, {"frequency_cm-1": 416, "symmetry": "A′ (⊥ b)", "relative_intensity": 0, "raman_active": true, "kinetic_energy": "F 81%, Mg 18%", "motion": "stretches Mg–F"}, {"frequency_cm-1": 426, "symmetry": "A′ (⊥ b)", "relative_intensity": 28, "raman_active": true, "kinetic_energy": "F 78%, Mg 22%", "motion": "stretches Mg–F"}, {"frequency_cm-1": 456, "symmetry": "A′ (⊥ b)", "relative_intensity": 10, "raman_active": true, "kinetic_energy": "Mg 53%, F 47%", "motion": "stretches Mg–F"}, {"frequency_cm-1": 473, "symmetry": "A′ (⊥ b)", "relative_intensity": 23, "raman_active": true, "kinetic_energy": "Mg 52%, F 48%", "motion": "stretches Mg–F"}, {"frequency_cm-1": 484, "symmetry": "A′ (⊥ b)", "relative_intensity": 6, "raman_active": true, "kinetic_energy": "F 54%, Mg 45%", "motion": "stretches Mg–F"}, {"frequency_cm-1": 488, "symmetry": "A′ (⊥ b)", "relative_intensity": 11, "raman_active": true, "kinetic_energy": "Mg 54%, F 45%", "motion": "stretches Mg–F"}, {"frequency_cm-1": 511, "symmetry": "A′ (⊥ b)", "relative_intensity": 25, "raman_active": true, "kinetic_energy": "F 57%, Mg 43%", "motion": "stretches Mg–F"}, {"frequency_cm-1": 515, "symmetry": "A′ (⊥ b)", "relative_intensity": 29, "raman_active": true, "kinetic_energy": "F 53%, Mg 47%", "motion": "stretches Mg–F"}, {"frequency_cm-1": 537, "symmetry": "A′ (⊥ b)", "relative_intensity": 4, "raman_active": true, "kinetic_energy": "F 53%, Mg 47%", "motion": "stretches Mg–F"}, {"frequency_cm-1": 547, "symmetry": "A′ (⊥ b)", "relative_intensity": 10, "raman_active": true, "kinetic_energy": "F 52%, Mg 47%", "motion": "stretches Mg–F"}]}, "ground_state": {"method": "r²SCAN", "program": "dft", "energy_above_hull_meV_per_atom": 14, "magnetic_order": "none"}, "notes_on_the_results": {"notes": ["The Born charges, as means over directions and each element's atoms, are 2.61 for Ba, 2.47 for Sr, 2.00 for Mg and −1.14 for F. A line's dipole needn't follow from the mean Born charges, since their principal values run from −1.43 to −0.84 for F."]}, "run_times": {"this_property": ["r²SCAN DFPT Γ-point phonons, permittivity and Born charges with their ground state (24 atoms, 24 k-points, further k-points of its own for the field's response): 56 s on 16 vCPUs (AMD EPYC)."]}}